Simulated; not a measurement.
{"step": "Mo(C6H6)2* → Mo(cyclo[CCHCHCHCHCH])(C6H6)* + H*", "covered_by": "C6H6*, 3 in the cell, or 1.7 a nm²", "abbreviations": {"C6H6": "benzene, C6H6"}, "face": "Mo(110)", "about": "Part of a network of reactions for the thermal atomic layer deposition of Mo on itself. The slab was cut from the crystal at rev-vdW-DF2's lattice (a = 3.149 Å), and is 6.7 Å thick, with its lowest 50% of atoms held. In rev-vdW-DF2's tests of this slab with Cl, CO and an adatom, a finer k-mesh than the energies' moved an energy of adsorption by up to 0.03 eV (1.5%), a wider cell (where the site was the same) by 0.02 eV (0.8%), and more held layers by 0.02 eV (0.9%), where the percentages are of those energies' mean size. ", "method": "Plane-wave PAW DFT in our DFT code. rev-vdW-DF2 made the structures and vibrations, from starts that learned potentials proposed, and r²SCAN+rVV10, optB88-vdW and RPBE are single points on those structures. optB88-vdW is close kin to rev-vdW-DF2, so their agreement shows little. RPBE has no dispersion, so it binds large fragments too weakly, to the slab and to each other. A star marks what is adsorbed. Energies are electronic, with no zero-point energy unless they say so. PET-MAD ran with D3 dispersion. The slab is Mo100, with its lowest 50 atoms held, in a cell of 1.75 nm² by 25 Å, with a dipole correction. Its k-mesh is 2×2 shifted for structures and 3×3 for energies, which are extrapolated from a Gaussian smearing of 0.2 eV. Each energy had a search for lower electronic states. rev-vdW-DF2's also tested for a magnet, and the other methods have spin only where it found one. In a bond or a structure the slab's atoms are marked (s) and the layer's (l), and z is from the slab's highest atom under the layer alone. Atoms count as bonded within 1.22 times the sum of their covalent radii plus 0.1 Å, and hollows of different stacking aren't told apart. Wavenumbers are with the slab held still, so by the reduced mass the stretch of a bond to one of its atoms is too low, by up to about half where that atom is much the lighter. The layer is held still too, so the stretch of a heavy atom's bond to one of its light atoms can be several times too low. The layer's copies are spectators, and whatever the equation names is added to them. Every structure has that same count, which stay whole on the slab but are arranged anew, and its energy is taken against the layer alone, as its own search arranged it, which needn't be the lowest way. What is added can squeeze the spectators into the rest of a small cell, which can cost more than on a wide face at this coverage. Only a metal atom that is added, bare or in a complex, may bond to spectators, and not if one of its ligands is their like. Any other bond to one counts as another species, and so as another step. Whether such a layer would form, or last at a process's temperature, isn't tested here. Each reactant and product is at its lowest found, in a cell of its own with the whole layer. But Mo(C6H6)2* was sought by landing the free molecule, so a lower form may lie behind a barrier. A path may pass through such a form, and the values still count from the given one.", "the_layer_alone_in_rev-vdW-DF2": {"copies_by_their_bonds": {"C to 1 Mo (×3); C to 2 Mo (×2); C to 3 Mo": 3}}, "search": "The learned potential PET-MAD began 18 scans and 40 guesses with the bonds half made, tried tops in 64 further arrangements of the spectators, and refined the lowest. DFT tried 3 of its lowest paths, and a lower one may exist. Moves between sites, of the spectators too, are taken to be faster than the step.", "known_errors": ["Against 15 barriers of small molecules on Ru, Rh, Ir and NiAl, derived from measurements (three are those of functionals that match molecular beams, one of them RPBE), the mean absolute error was 0.41 eV (46% of the mean size) in rev-vdW-DF2, 0.50 (55%) in r²SCAN+rVV10, 0.35 (39%) in optB88-vdW and 0.16 (18%) in RPBE. On average rev-vdW-DF2 put the 7 from the gas 0.56 eV (77%) too low, the 5 splittings on the surface 0.29 eV (31%) too low and the 3 recombinations 0.28 eV (22%) too high. In rev-vdW-DF2, 29 differences between them of over 0.2 eV (0.87 on average) were 58% off, and 86% had the right sign. So rev-vdW-DF2 missed our pass mark (0.2 eV and 25%, with differences under 50% off and 85% right in sign). RPBE met it. Trends between faces are barely tested. No measured case had a halogen, a precursor or a large ligand, or was on Mo or a silicide.", "In all 26 whole reactions that were checked against tabulated enthalpies (of metal halides, carbonyls and RuO₄), all four methods put the way from the gaseous precursor to the film too far uphill, by a mean 1.6 to 1.9 eV a molecule (47% to 57% of the mean size). Their spread doesn't show this error, and how it's shared among the steps is unknown.", "That check is of clean faces. Among spectators only two values were checked, water's binding among O on Ru and CO's barrier to burning among O on Rh (with 0.44 of a layer, against the measured 0.5), and the mean absolute error was 0.18 eV (20% of the mean size) in rev-vdW-DF2, 0.33 (37%) in r²SCAN+rVV10, 0.18 (21%) in optB88-vdW and 0.27 (30%) in RPBE. These are too few for a pass.", "A lower arrangement may exist. A fragment that is no step's reactant has seldom had such a start.", "Of 161 random states and tops on covered faces, a search twice as long from another seed found one lower by over 0.1 eV for 29 (18%), by 1.12 eV at most, and only a higher one for 25. It found one for 1 of the 2 that had none.", "In 14 random cases with no spin in the narrower cells, VASP's r²SCAN+rVV10 gave the saddles' heights over their two ends within 0.008 eV of this program's on average (1.0% of their mean size), and 0.04 eV at worst."], "outcome": "The top is a saddle that was converged on DFT's forces, with a negative curvature along its mode. DFT relaxations from its two sides gave the structures before and after it. Those could stop at 0.05 eV/Å, so either may be a shelf and no true minimum.", "top_above_the_reactants_eV": {"covered": {"rev-vdW-DF2": 0.71, "r²SCAN+rVV10": 0.74, "optB88-vdW": 0.74, "RPBE": 0.71, "range": "0.03 eV, 4% of their mean size (0.03 eV without RPBE)"}, "clean": {"rev-vdW-DF2": 0.67, "r²SCAN+rVV10": 0.72, "optB88-vdW": 0.69, "RPBE": 0.71}}, "top_above_the_free_molecule_eV": {"covered": {"rev-vdW-DF2": -0.8, "r²SCAN+rVV10": -1.0, "optB88-vdW": -0.64, "RPBE": 1.54, "range": "2.54 eV, 255% of their mean size (0.36 eV without RPBE)", "signs": "differ, but only by RPBE's"}, "clean": {"rev-vdW-DF2": -1.34, "r²SCAN+rVV10": -1.53, "optB88-vdW": -1.17, "RPBE": 0.57}}, "rise_of_the_top_from_the_clean_face_eV": {"rev-vdW-DF2": 0.54, "r²SCAN+rVV10": 0.53, "optB88-vdW": 0.53, "RPBE": 0.97, "range": "0.44 eV, 68% of their mean size (0.01 eV without RPBE)", "signs": "agree"}, "rates": {"about": "By transition-state theory, at kT/h over the highest in free energy of the top and the two sides, with no tunnelling, diffusion or count of equivalent paths. Where two fragments meet, a constant is per site, and is to be multiplied by both coverages. The adsorbate's atoms vibrate harmonically on a rigid slab, with imaginary modes and those under 50 cm⁻¹ raised to that, which understates the entropy of what is loosely bound. They leave out the layer's own vibrations and the entropy of its arrangements. The products apart have no energy here, so no rise to them is counted.", "°C": [200, 300, 400], "forward": {"rev-vdW-DF2_zero_point_change_to_the_top_eV": -0.17, "rev-vdW-DF2_prefactor_over_the_top_at_300_°C_per_s": "5.1e+12", "log10_rate_constant_per_s": {"rev-vdW-DF2": [6.9, 7.9, 8.7], "r²SCAN+rVV10": [6.5, 7.7, 8.5], "optB88-vdW": [6.6, 7.7, 8.5], "RPBE": [6.9, 7.9, 8.7], "range": [0.4, 0.2, 0.2], "range_without_RPBE": [0.4, 0.2, 0.2]}}, "from_the_gas": {"about": "Of an ideal gas that is trapped at every collision, and then either leaves or takes this step, on 15 sites a nm². It assumes a free way to where the path begins, which may be a ready hole in the layer, so the real chance may be orders of magnitude lower.", "collisions_per_site_and_s_at_10_Pa": [5100.0, 4600.0, 4300.0], "log10_chance_per_collision_if_the_way_in_is_free": {"rev-vdW-DF2": [0.0, 0.0, 0.0], "r²SCAN+rVV10": [0.0, 0.0, 0.0], "optB88-vdW": [0.0, 0.0, 0.0], "RPBE": [-17.7, -15.1, -13.3], "range": [17.7, 15.1, 13.3], "range_without_RPBE": [0.0, 0.0, 0.0]}}}, "in_rev-vdW-DF2": {"apart": {"Mo(C6H6)2*": "C to 1 Mo (×3); C to 2 Mo (×2); C to 3 Mo", "H*": "H to 3 Mo"}, "along_the_path": {"before": {"eV_against_the_top_on_the_structures_mesh": -0.79, "parting_C8–H9_Å": 1.09, "bonded": "C to 2 Mo; C to 1 Mo (×4); C to 3 Mo"}, "top": {"eV_against_the_top_on_the_structures_mesh": 0.0, "parting_C8–H9_Å": 1.63, "bonded": "C to 1 Mo (×3); C to 2 Mo; H to 2 Mo; C to 3 Mo; H to 1 Mo"}, "after": {"eV_against_the_top_on_the_structures_mesh": -0.72, "parting_C8–H9_Å": 3.54, "bonded": "C to 1 Mo (×3); C to 2 Mo; H to 3 Mo; C to 3 Mo; H to 1 Mo"}}, "at_the_top": {"bonds_to_the_slab_Å": {"C4–Mo(s)": [2.31], "C6–Mo(s)": [2.36, 2.59], "C8–Mo(s)": [2.1], "H9–Mo(s)": [1.94, 2.11], "C10–Mo(s)": [2.4, 2.42, 2.58], "H11–Mo(s)": [2.15], "C12–Mo(s)": [2.32]}, "own_bonds_Å": {"Mo1–C2": 2.35, "Mo1–C4": 2.4, "C2–C4": 1.45, "Mo1–C6": 2.4, "C4–C6": 1.48, "Mo1–C8": 2.06, "C6–C8": 1.5, "Mo1–C10": 2.46, "C8–C10": 1.51, "Mo1–C12": 2.36, "C2–C12": 1.44, "C10–C12": 1.49, "Mo1–C14": 2.25, "Mo1–C16": 2.31, "C14–C16": 1.42, "Mo1–C18": 2.22, "C16–C18": 1.43, "Mo1–C20": 2.24, "C18–C20": 1.44, "Mo1–C22": 2.28, "C20–C22": 1.42, "Mo1–C24": 2.23, "C14–C24": 1.44, "C22–C24": 1.42}, "bader_charge_e": -1.16, "bader_charges_e": {"Mo1": 1.2, "C2": -0.19, "C4": -0.25, "C6": -0.29, "C8": -0.47, "C10": -0.33, "C12": -0.27, "C14": -0.14, "C16": -0.11, "C18": -0.15, "C20": -0.14, "C22": -0.1, "C24": -0.15}, "work_function_eV": {"the_layer_alone": 3.73, "with_it": 3.49}, "wavenumbers_cm-1": "1018i 38 41 49 85 101 117 153 165 224 247 297 309 344 354 360 374 392 449 456 500 521 580 594 602 653 666 696 705 761 785 791 798 807 816 835 859 862 887 890 932 950 964 983 994 1000 1018 1078 1097 1099 1113 1117 1150 1160 1204 1284 1299 1328 1362 1363 1401 1414 1419 1456 2640 2811 3073 3076 3078 3087 3088 3093 3100 3101 3103", "to_the_nearest_spectators_Å": ["H5–H(l) 2.02", "H13–H(l) 2.26", "H3–H(l) 2.31"], "structure_Å": "Mo1 0.00 0.00 3.84; C2 1.71 0.72 2.39; H3 2.63 1.15 2.78; C4 1.64 -0.72 2.24; H5 2.42 -1.33 2.70; C6 0.34 -1.33 1.87; H7 0.21 -2.41 2.13; C8 -0.87 -0.46 2.03; H9 -2.13 -1.17 1.28; C10 -0.68 1.00 1.70; H11 -1.61 1.60 1.92; C12 0.58 1.60 2.20; H13 0.62 2.61 2.61; C14 -0.07 1.34 5.64; H15 0.08 2.42 5.68; C16 1.01 0.46 5.87; H17 2.02 0.86 6.02; C18 0.84 -0.94 5.66; H19 1.70 -1.61 5.74; C20 -0.48 -1.48 5.45; H21 -0.62 -2.56 5.35; C22 -1.58 -0.60 5.36; H23 -2.57 -1.00 5.12; C24 -1.39 0.81 5.39; H25 -2.23 1.49 5.24; Mo(s) 1.96 -0.69 -0.05; Mo(s) -0.83 -0.65 -0.06; Mo(s) -3.56 -0.64 -0.18; Mo(s) -1.81 1.95 -0.19; Mo(s) 0.97 1.91 -0.06; H(l) 4.00 -2.58 2.54; H(l) -0.15 4.68 2.14; H(l) 3.99 3.00 2.45"}}, "notes": ["In RPBE the reactant lies above the free molecule at this structure, so barriers and rates from that state mean little there."], "doubts": ["The barrier to getting through the layer from the gas has no estimate here, and may be what limits this step."], "run_times": ["a search for a fragment's layers with the learned potential PET-MAD (172 atoms): 2,164 s on 16 vCPUs (Intel Xeon).", "anneals by molecular dynamics, and relaxations with a learned potential, and not DFT (136 atoms): 90 s on one shared H100.", "relaxations with a learned potential, and not DFT (136 atoms): 2 s on one shared H100.", "rev-vdW-DF2 relaxation of a slab in our DFT code, 4 runs (136 atoms): 226 to 452 s each on 16 vCPUs (AMD EPYC).", "rev-vdW-DF2 single point on a slab in our DFT code, with a search for lower electronic states, 2 runs (136 atoms): 68 to 576 s each on 16 vCPUs (AMD EPYC).", "a search for a fragment's poses with the learned potential PET-MAD (125 atoms): 539 s on 16 vCPUs (AMD EPYC).", "a search for a step's saddles with the learned potential PET-MAD, 2 runs (125 to 161 atoms): 1,010 to 2,048 s each on 16 vCPUs (AMD EPYC, Intel Xeon).", "a search for a fragment's poses among spectators with the learned potential PET-MAD (161 atoms): 504 s on 16 vCPUs (AMD EPYC).", "rev-vdW-DF2 search for a saddle and its ends in our DFT code, with the learned potential PET-MAD choosing the steps (161 atoms): 4,267 s on 16 vCPUs (AMD EPYC).", "r²SCAN+rVV10 single point on a slab in our DFT code, with a search for lower electronic states, 2 runs (136 to 161 atoms): 278 to 306 s each on 16 vCPUs (AMD EPYC).", "optB88-vdW single point on a slab in our DFT code, with a search for lower electronic states, 2 runs (136 to 161 atoms): 112 to 164 s each on 16 vCPUs (AMD EPYC, Intel Xeon).", "RPBE single point on a slab in our DFT code, with a search for lower electronic states, 2 runs (136 to 161 atoms): 104 s each on 16 vCPUs (AMD EPYC).", "a run of our DFT code that needed more memory (161 atoms): 347 s on 16 vCPUs (AMD EPYC).", "rev-vdW-DF2 single point on a slab in our DFT code, with a search for lower electronic states (161 atoms): 791 s on 32 vCPUs (Intel Xeon).", "rev-vdW-DF2 force constants of an adsorbate by finite differences in our DFT code, 5 runs (161 atoms): 1,244 to 1,762 s each on 16 vCPUs (AMD EPYC, Intel Xeon)."]}